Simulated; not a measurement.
{"formula": "Cu2ZnSiTe3S", "space_group": "Cm", "property": "elastic stiffness", "method": {"name": "r²SCAN, from the stresses under strains of about 1% with the atoms relaxed, at 0 K", "program": "dft", "known_error": "In our tests of r²SCAN on semiconductors and insulators without moments, the bulk modulus was typically 6% from the measured one (167 crystals), and the shear modulus 4%, mostly too high (57)."}, "notes": ["The constants are the independent ones, in Voigt's notation, with x along a and y in the plane of a and b.", "The first three moduli are a polycrystal's, as Hill's means of Reuss's and Voigt's bounds, and they give the sound speeds and the Debye temperature. The hydrostatic bulk modulus is a single crystal's, in the limit of zero pressure. The minimum conductivity is Cahill's estimate of what vibrations alone would carry in the same solid fully disordered, at high temperature, and isn't the crystal's.", "An elastically stable crystal can still have unstable vibrations.", "The values leave out spin–orbit coupling.", "The remaining notes are on the crystal's structure and ground state.", "r²SCAN puts Cu's and Ag's filled d levels too high, so such a compound's gap is typically 0.6 to 1.1 eV too narrow, and can close."], "values": {"bulk_modulus_GPa": 62.2, "shear_modulus_GPa": 29.8, "young_modulus_GPa": 77.1, "poisson_ratio": 0.29, "elastically_stable": true, "elastic_constants_GPa": {"C11": 104, "C12": 28.5, "C13": 50.5, "C22": 112, "C23": 49.7, "C33": 87.2, "C44": 40.4, "C55": 41.4, "C66": 19.5, "C15": -0.8, "C25": 0.0, "C35": -1.0, "C46": -1.2}, "density_g_per_cm3": 5.46, "hydrostatic_bulk_modulus_GPa": 62.2, "bulk_modulus_bounds_GPa": [62.2, 62.2], "shear_modulus_bounds_GPa": [27.8, 31.9], "universal_anisotropy_index": 0.74, "bulk_over_shear_modulus": 2.09, "young_moduli_along_x_y_z_GPa": [74.3, 83.6, 50.2], "linear_compressibilities_along_x_y_z_per_TPa": [5.69, 5.16, 5.23], "longitudinal_sound_speed_km_per_s": 4.32, "transverse_sound_speed_km_per_s": 2.34, "mean_sound_speed_km_per_s": 2.61, "debye_temperature_K": 269, "minimum_lattice_thermal_conductivity_W_per_m_K": 0.6}, "structure": {"cell": {"a": 8.15, "b": 8.236, "c": 7.008, "beta": 124.71}, "sites": [["Cu", "4b", 0, 0.2234, 0], ["Zn", "2a", 0.4683, 0, 0.4627], ["Si", "2a", 0.0046, 0, 0.4626], ["Te", "2a", 0.6222, 0, 0.2084], ["Te", "4b", 0.12, 0.2422, 0.7334], ["S", "2a", 0.1074, 0, 0.2331]], "relaxed_in": "r²SCAN", "starting_structure": "a calculated one from the Open Quantum Materials Database"}, "ground_state": {"method": "r²SCAN", "program": "dft", "energy_above_hull_meV_per_atom": 48, "magnetic_order": "none"}, "run_times": {"this_property": ["r²SCAN relaxation in a fixed cell for the elastic constants, 7 runs (8 atoms, 245 k-points): from 22 s to 47 s (both of those: 5 steps) on 16 vCPUs, summing to 3.6 min.", "r²SCAN relaxation in a fixed cell for the elastic constants (8 atoms, 245 k-points, 5 steps): 5 s on one H100 GPU.", "r²SCAN relaxation in a fixed cell for the elastic constants (8 atoms, 245 k-points, 3 steps): 46 s on 4 vCPUs (Intel Xeon 6975P-C).", "Together these used 61 vCPU-minutes and 5 s of an H100."]}}